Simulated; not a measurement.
{"formula": "TiSn9O20", "space_group": "C2/m", "property": "point defect", "of": {"defect": "Pm on Sn's site", "site": ["Sn", "4i", 0.1976, 0, 0.1988]}, "method": {"name": "r²SCAN supercell at one k-point, searched from several starting structures in PBEsol, relaxed in VASP, given its energies by single points in our DFT code, corrected for its size, and set against HSE06's band edges, with the 4f electrons of Pm held in the core, as many as Pm³⁺ has", "program": "VASP 6.6.1 for the supercells' structures, with our DFT code for their energies, our DFT code for the band edges and the permittivity, and pydefect 0.10.1 for the correction", "known_error": "This sort of defect wasn't checked systematically, but donors' levels deeper than 0.1 eV were 0.4 eV from measured ones on average, and anion vacancies' 0.6 eV; any level at which the 4f shell of Pm gains or loses an electron is missing, and so is any charge that needs one, and localised holes were up to 0.8 eV too deep; formation energies were 0.5 eV off for Schottky and Frenkel pairs, nearly all in halides, and a like calculation of neutral oxygen vacancies was 0.8 eV off. All those tests but the oxygen vacancies' had VASP's energies for the supercells, and not our DFT code's. The cells weren't relaxed again in our DFT code, which would usually change the energies only slightly. A capture's relaxation and emission peak are more sensitive to that."}, "notes": ["The 4f electrons of Pm are held in the core, so any band edge, level or trapping that they would bring is left out.", "But for a few atoms, the crystal's cell is nearly 5 copies of a smaller one. The smaller cell's bands and phonon branches are folded into this one's zone, so a gap may be direct, or a state or mode lie at Γ, only by that folding.", "O₂ is taken as no richer than at 1000 K and 1 bar, and all else is at 0 K.", "Only the nearest neighbours are listed, so longer bonds may be left out. In such a compound of Ti, HSE06's gap may be too wide as well as too narrow, and the levels' depths err with it. The edges' error also passes into the formation energies of charged states, and of those with a shallow or localised carrier.", "The remaining notes are on the crystal's structure and ground state.", "The gap in r²SCAN is typically 20 to 30% too narrow, by our tests."], "caution": "Some of these results are doubtful; see the notes after them.", "values": {"host_band_gap_eV": 3.27, "stable_charges": null, "transition_levels": [{"charges": "0/-1", "above_valence_band_eV": null, "below_conduction_band_eV": null}], "formation_energy_with_fermi_level_at_valence_band_top_eV": {"+1": null, "0": 3.26, "-1": 4.08}, "formation_energy_with_fermi_level_in_mid_gap_eV": 2.44, "growth_for_these_energies": {"favours_the_defect": "most", "chemical_potentials_from_elements_at_0_K_eV": {"Pm": -8.3, "Sn": -3.41}, "in_equilibrium_with": ["the phases into which the crystal would decompose, in its place", "O₂ gas at 1000 K and 1 bar", "solid SnO₂ from the Materials Project", "solid TiO₂ from the Materials Project", "solid Pm₂Ti₄O₁₁ (structure by analogy)"]}, "unpaired_electrons_outside_4f_shells": {"0": 1, "-1": 0}, "capture_of_a_carrier": {"charge_before": 0, "captures": "electron", "zero_phonon_line_eV": 2.45, "relaxation_energy_eV": 1.03, "mean_phonon_energy_meV": 49, "huang_rhys_factor": 21.0, "classical_barrier_to_nonradiative_capture_eV": 0.49, "emission_peak_if_radiative_eV": 1.42, "emission_width_at_300_K_eV": 0.62}}, "structure": {"cell": {"a": 14.379, "b": 6.705, "c": 7.425, "beta": 92.48}, "sites": [["Ti", "2a", 0, 0, 0], ["Sn", "2c", 0, 0, 0.5], ["Sn", "4i", 0.1976, 0, 0.1988], ["Sn", "4i", 0.1994, 0, 0.7015], ["Sn", "4i", 0.3992, 0, 0.4013], ["Sn", "4i", 0.4012, 0, 0.9022], ["O", "4g", 0, 0.2987, 0], ["O", "4i", 0.0565, 0, 0.2469], ["O", "4i", 0.1329, 0, 0.9428], ["O", "4i", 0.2599, 0, 0.4554], ["O", "4i", 0.338, 0, 0.1451], ["O", "4i", 0.4618, 0, 0.6567], ["O", "8j", 0.1009, 0.1946, 0.5952], ["O", "8j", 0.1999, 0.3056, 0.1976]], "relaxed_in": "r²SCAN", "starting_structure": "a calculated one from the Materials Project"}, "ground_state": {"method": "r²SCAN", "program": "our DFT code", "energy_above_hull_meV_per_atom": 11, "magnetic_order": "none"}, "notes_on_the_results": {"notes": ["Charges from +1 to −1 were calculated, in a supercell of 90 atoms whose images lie 10.0 Å apart. There, at one mean-value k-point, away from Γ, VASP relaxed twelve defect structures with PBEsol, and then, with r²SCAN, the best at each charge that the defect held. A relaxation stops, often at its first step in the second functional, once it is predicted to gain under 4 meV more in the first or 8 meV in the second, and that gain is counted. One that runs out of steps may have up to 50 meV left. The size correction (after Kumagai and Oba) uses a static permittivity of 12.7 to 17.0 by axis. Of three sites it is on the one that is lowest at a charge of −1, by 0.39 and 0.42 eV in PBEsol. Its other charges were started only there, and on another site its levels may differ. Of the five sites that Sn has, only three were calculated.", "Aligned by the mean electrostatic potential, HSE06's valence-band top lies 0.87 eV below r²SCAN's, and its conduction-band bottom 0.17 eV above r²SCAN's, whose gap is 2.23 eV with the supercell's settings. These values leave out spin–orbit coupling, which hardly changes the ground state's gap. Unless it is said below, a deep level stays put while those edges move, so its depth changes by that edge's shift.", "The formation energies and levels are from single points in our DFT code with r²SCAN, at the same k-point, on the structures that VASP relaxed: the perfect cell's and the defect's at charges of +1 and −1, and also as the trapped hole distorts it. The elements' energies are our DFT code's too, as the chemical potentials are. The structures, the spins, the orbitals that decide which states count and the relaxation that follows a capture are VASP's. So are r²SCAN's own gap and band edges above, and the energy by which the perfect crystal traps a carrier, which therefore compares only roughly with the energies here. Our DFT code holds the 4f electrons of Pm in the core too, with an f projector that was set by agreement with VASP.", "At the level (0/−1) the hole is localised on a single O (one with 1 Pm and 2 Sn neighbours). Its energy is taken from the orbital that it empties, in the distorted cell with that orbital filled, since r²SCAN would spread it out, and moves with the valence-band top from r²SCAN to HSE06. It isn't known whether the defect can turn positive, since no starting structure put a second hole into the first one's distortion.", "At a charge of −1, it has 6 O at 2.24 to 2.38 Å, where Sn had 6 O at 2.05 to 2.08 Å. At a charge of 0 the defect has the localised hole. 80% of its orbital is on one O. The O's 2 bonds to Sn, of 2.01 Å, lengthen by 0.11 Å, and its bond to Pm, of 2.35 Å, lengthens by 0.16 Å.", "At a charge of +1 it or the atoms near it can rearrange, but the best such structure that was found didn't come out stable: it has 6 O at 2.16 to 2.46 Å, where Sn had 6 O at 2.05 to 2.08 Å, and lies 0.5 Å off the site, and one O atom has moved 1.1 Å off its site, and two O have formed a bond of 1.50 Å.", "These energies put the crystal 11 meV per atom above its competing phases of other formulas, which is within the functional's error, so it is taken as level with them, which narrows the chemical potentials' range or fixes them.", "At a charge of 0 the defect can capture an electron from the conduction-band bottom, which frees 2.45 eV. The atoms then move, by 2.9 amu^½ Å in mass-weighted distance, and give 1.03 eV to phonons, so the emission peaks at 1.42 eV. Of that relaxation, 0.29 eV is the correction for the cell's size, mostly for the ions' polarisation beyond it. The motion and its forces are only those within the cell. By the forces that set off that motion, the phonons' mean energy is 49 meV, and so the Huang–Rhys factor is 21. That makes the band 0.53 eV wide at half its height in the cold, and 0.62 eV at 300 K. The two states' parabolas cross 0.49 eV up, which is the classical barrier to capture without light. Any error in HSE06's gap passes into these energies. Stiff modes rule the phonons' mean energy, so the Huang–Rhys factor is a lower bound. This isn't the light of a transition within Pm's own d or f shells, which wasn't calculated. In our tests in GaN, this method's emission peaks were 0.15 to 0.9 eV too low.", "By this method a hole also traps itself in the perfect crystal, by 0.32 eV, so no more than the rest of its depth binds it to the defect.", "With two or more holes, this defect may have a lower structure than the search found, since two O atoms can then bond, and not every pair was tried. So the values that this is likeliest to change aren't given, and the others are for the structures that were found."]}, "run_times": {"this_property": ["Our DFT code, r²SCAN single point, 2 runs: 18 s (30 atoms, 36 k-points) and 35 s (90 atoms, 1 k-point) on 4 vCPUs (Intel Xeon).", "Our DFT code, r²SCAN single point, 3 runs (90 atoms, 1 k-point, charged cell): 9 to 13 s each on 16 vCPUs (Intel Xeon), summing to 32 s.", "Our DFT code, HSE06 single point (30 atoms, 36 k-points): 89 s on 16 vCPUs (AMD EPYC).", "Our DFT code, r²SCAN single point with band energies, 2 runs (30 atoms, 50 k-points): 29 s (bands at 4 k-points) and 59 s (bands at 13 k-points) on 4 vCPUs (Intel Xeon).", "Our DFT code, r²SCAN DFPT Γ-point phonons, permittivity and Born charges with their ground state (30 atoms, 48 k-points, further k-points of its own for the field's response): 3.4 min on 16 vCPUs (AMD EPYC).", "pydefect, finite-size charge corrections, 21 runs: 2 to 4 s each on 4 vCPUs, summing to 57 s.", "Its runs, timed or not, include those on the perfect crystal, and any on an element, but not those behind its hull of competing phases."]}}